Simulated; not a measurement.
{"formula": "Ge2MoF8", "space_group": "P-1", "property": "one free layer's structure and bands, and the energy to peel it off the crystal", "method": {"name": "r²SCAN+U+rVV10 (U = 2.7 eV on Mo), with HSE06 for the gap that is marked so", "program": "dft", "known_error": "Layers with moments or a Hubbard U are all but untested against measurement, and in our tests of r²SCAN+rVV10 on others its exfoliation energies lay within the wide scatter of measurements for three crystals and 35% under the one measurement for a fourth, the gaps of 11 monolayers were on average a fifth narrower than tunnelling spectra give on a substrate (which itself narrows them), and the ionisation energies of three dichalcogenides were within 0.15 eV of the usual values on a substrate, so that with the narrow gaps their affinities came out 0.4 to 0.6 eV too large, while wide-gap BN's ionisation energy was 1.5 eV too small. Those tests were all without HSE06."}, "notes": ["Here k is in the reciprocal vectors of the layer's cell.", "The layer's gap and levels depend on the Hubbard U, and on the program: in our tests on three such layers, two programs' gaps differed by 0.03 to 0.5 eV.", "The layer's values leave out spin–orbit coupling.", "The free layer keeps the order of spins that it has within the crystal, and no other was tried.", "The shortest contact between the crystal's layers is F–F.", "The layer was relaxed with about 14 Å of vacuum between its images, keeping its symmetry, and wasn't tested for distortions or unstable vibrations. Its cell is converged to about 0.3% by its stress, with any steps made between relaxations in fixed cells.", "The space group and the ground state are the bulk crystal's, as are the sizes of the errors in the later notes, though their warnings about the method hold for the layer too.", "The remaining notes are on the crystal's structure and ground state.", "r²SCAN+U+rVV10 can choose the wrong magnetic order, or give one to a crystal that really has none."], "caution": "Some of these results are doubtful; see the notes after them.", "structure": {"free_layer": {"layer_group_in_its_standard_setting": "p-1", "cell": {"a": 5.406, "b": 6.257, "gamma": 104.53}, "columns": ["element", "x", "y", "height_Å", "moment_within_its_sphere_μB"], "atoms": [["Ge", 0.3993, 0.6039, -1.347, 0.0], ["Ge", 0.6007, 0.3961, 1.347, 0.0], ["Mo", 0.0, 0.0, 0.0, 1.07], ["F", 0.0863, 0.2279, -1.314, 0.02], ["F", 0.1302, 0.806, -1.2, 0.02], ["F", 0.6473, 0.8825, -0.843, 0.03], ["F", 0.6817, 0.439, -0.444, 0.0], ["F", 0.3183, 0.561, 0.444, 0.0], ["F", 0.3527, 0.1175, 0.843, 0.03], ["F", 0.8698, 0.1941, 1.2, 0.02], ["F", 0.9137, 0.7721, 1.314, 0.02]], "relaxed_in": "r²SCAN+U+rVV10 (U = 2.7 eV on Mo)"}, "bulk_crystal": {"cell": {"a": 4.921, "b": 5.304, "c": 6.498, "alpha": 75.03, "beta": 72.01, "gamma": 87.57}, "sites": [["Ge", "2i", 0.2868, 0.3976, 0.3298], ["Mo", "1a", 0, 0, 0], ["F", "2i", 0.093, 0.6989, 0.5282], ["F", "2i", 0.1708, 0.6453, 0.086], ["F", "2i", 0.249, 0.144, 0.1287], ["F", "2i", 0.29, 0.0922, 0.7156]], "relaxed_in": "r²SCAN+U+rVV10 (U = 2.7 eV on Mo)", "starting_structure": "a calculated one from the Alexandria database"}}, "values": {"exfoliation_energy_meV_per_Å2": 16.9, "exfoliation_energy_meV_per_atom": 51, "layer_band_gap_eV": 2.09, "layer_gap_is_direct": null, "layer_least_direct_gap_within_one_spin_eV": 2.1, "layer_least_direct_gap_at": "k = (0.5, 0)", "layer_band_gap_hse06_eV": 2.42, "layer_ionisation_energy_eV": 6.83, "layer_electron_affinity_eV": 4.74, "layer_magnetic_order": "ferromagnetic", "layer_net_moment_μB_per_formula_unit": 2.0, "layer_thickness_between_outermost_nuclei_Å": 2.69, "layer_strain_when_freed_percent": {"least": -3.7, "greatest": 2.2}, "layer_spacing_in_the_crystal_Å": 4.68, "shortest_contact_between_layers_Å": 2.87}, "ground_state": {"method": "r²SCAN+U+rVV10", "program": "dft", "energy_above_hull_meV_per_atom": 106, "magnetic_order": "ferromagnetic", "kind_of_order_is_decided_in_this_method": false}, "notes_on_the_results": {"notes": ["The layer's gap comes out indirect, with its valence top at k = (0.5, −0.5) and its conduction bottom at k = (0.5, 0), but by under 0.1 eV, too little for the method to settle.", "In HSE06, by the DFT code, at the same positions and without spin–orbit coupling, the layer's gap is 2.42 eV. The crystal's gap in HSE06 is 2.25 eV.", "Its electrons with a Hubbard U keep the orbitals that they fill in the crystal.", "The remaining notes are on the crystal's structure and ground state.", "The crystal's relaxation moved far from the starting structure.", "The magnetic order is undecided, since the lowest states are too close to rank with confidence.", "The gap depends on the order: in r²SCAN+U+rVV10 and on the same k-points, another state, with opposed spins and no net moment, has a gap that is 0.14 eV wider.", "The gap in r²SCAN+U+rVV10 may be too narrow, but a U on Mo or W can also open a gap in a crystal that is really a metal."]}, "run_times": {"this_property": ["r²SCAN+U+rVV10 single point, 5 runs (11 atoms, spin-polarised): from 8 s (120 k-points) to 19 s (20 k-points, cell with vacuum) on 16 vCPUs (AMD EPYC), summing to 58 s.", "r²SCAN+U+rVV10 relaxation in a fixed cell, 7 runs (11 atoms, 20 k-points, spin-polarised, cell with vacuum): from 13 s (5 steps) to 27 s (6 steps) on 16 vCPUs (AMD EPYC), summing to 2.6 min.", "r²SCAN+U+rVV10 single point with band energies, 2 runs (11 atoms, 20 k-points, spin-polarised, cell with vacuum): 35 s (bands at 76 k-points) and 36 s (bands at 51 k-points) on 16 vCPUs (AMD EPYC).", "HSE06 single point with band energies, 2 runs (11 atoms, 16 k-points, bands at 1 k-point, spin-polarised, cell with vacuum): 25 to 32 s each on 32 vCPUs (AMD EPYC).", "HSE06 single point with band energies, 2 runs (11 atoms, 48 k-points, bands at 2 k-points, spin-polarised): 26 to 33 s each on 16 vCPUs (AMD EPYC).", "PBEsol+U single point, 4 runs (11 atoms, spin-polarised): from 6 s (18 k-points) to 9 s (9 k-points, cell with vacuum) on 4 vCPUs (AMD EPYC), summing to 30 s.", "PBEsol+U search for the lowest filling of the orbitals, 2 runs (11 atoms, spin-polarised, light settings): 35 s (18 k-points) and 63 s (9 k-points, cell with vacuum) on 4 vCPUs (AMD EPYC).", "Together these used 2.2 vCPU-hours."]}}